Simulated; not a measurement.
{"formula": "KAgSeF6", "space_group": "P312", "property": "orbital make-up of the electronic states", "method": {"name": "r²SCAN, with Löwdin's projections of the states", "program": "our DFT code", "known_error": "In our tests on 61 crystals, our DFT code and VASP agreed within 0.05 eV on a centre and 1 point on a share nine times in ten, but another choice of orbitals often changes a share by 10 to 60% of itself, and typically moves a centre by 0.1 eV, or by 0.3 for an early metal's d and 0.7 for a metal's p."}, "notes": ["Our DFT code projects the states on free atoms' orbitals, made orthogonal by Löwdin's method, and our own script averages over energy, so counts and shares are approximate.", "A shell's centre is the mean energy of the middle 80% of its filled states, over all its element's atoms, and its marks are the means around their 10% and 90% points. Its count includes its share of the bonds, so a formally empty shell has one too.", "What a shell has below the lowest energy that is counted, as in the 2s bands of N, O and F, is left out, so its count can be short.", "Energies are from the valence-band top, and states are counted down to −12 eV, or −17 for K 3p. A shell may have gaps between its marks, so its centre is a mean and needn't be a level. Weight in a distant band can pull a mark far out, and the centre too.", "The shares of the highest filled and the lowest empty state are means over any states that are degenerate with them. Those within 0.3 eV can differ, since a flatter band nearby can outweigh that state.", "The rest of the states lies in shells that aren't named, such as most elements' outer s, or in no orbital, as between the atoms. Most metals' empty p shells aren't projected on, so their neighbours' counts and shares take in part of that weight.", "These states are calculated without spin–orbit coupling, which would split Se 4p.", "The remaining notes are on the crystal's structure and ground state.", "r²SCAN puts Cu's and Ag's filled d levels too high, so such a compound's gap is typically 1 to 2 eV too narrow, and can close."], "structure": {"cell": {"a": 5.989, "c": 5.153}, "sites": [["K", "1a", 0, 0, 0], ["Ag", "1d", "1/3", "2/3", 0.5], ["Se", "1f", "2/3", "1/3", 0.5], ["F", "6l", 0.399, 0.0602, 0.7104]], "relaxed_in": "r²SCAN", "starting_structure": "a calculated one from the Alexandria database"}, "values": {"filled_shells": {"K 3p": {"electrons_per_atom": 6.0, "centre_eV": -11.38, "lower_mark_eV": -11.4, "upper_mark_eV": -11.3}, "Ag 4d": {"electrons_per_atom": 9.9, "centre_eV": -0.54, "lower_mark_eV": -2.1, "upper_mark_eV": 0.0}, "Se 4p": {"electrons_per_atom": 1.7, "centre_eV": -6.67, "lower_mark_eV": -6.7, "upper_mark_eV": -6.5}, "F 2p": {"electrons_per_atom": 5.5, "centre_eV": -3.77, "lower_mark_eV": -6.0, "upper_mark_eV": -2.2}}, "shares_within_0.3_eV_of_the_valence_band_top_percent": {"Ag 4d": 80, "F 2p": 17, "Se 4p": 1, "the rest": 2}, "shares_within_0.3_eV_of_the_conduction_band_bottom_percent": {"Se 4p": 41, "F 2p": 23, "the rest": 36}, "shares_of_the_highest_filled_state_percent": {"Ag 4d": 76, "F 2p": 21, "the rest": 3}, "shares_of_the_lowest_empty_state_percent": {"Se 4p": 51, "F 2p": 24, "the rest": 25}}, "ground_state": {"method": "r²SCAN", "program": "our DFT code", "energy_above_hull_meV_per_atom": 101, "magnetic_order": "none"}, "notes_on_the_results": {"notes": ["The highest energy at which K 3p holds most of the states is −11.27 eV, and the next band begins 4.50 eV above that."]}, "run_times": {"this_property": ["Our DFT code, r²SCAN single point with density of states (9 atoms, 5×5×5 k-mesh, 11×11×11 k-mesh for the density of states): 18 s on 16 vCPUs (Intel Xeon)."]}}